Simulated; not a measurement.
{"formula": "Ca3BiN", "space_group": "Pm-3m", "property": "point defect", "of": {"defect": "Te on Bi's site"}, "method": {"name": "HSE06 supercell at one k-point, with the atoms held where r²SCAN left them after a search in PBEsol, and corrected for its size", "program": "VASP 6.6.1, with our DFT code for the band gap and the permittivities, and pydefect 0.10.1 for the correction", "known_error": "Twenty donors' levels were 0.13 eV from measured ones on average, but the eight deeper than 0.1 eV were 0.3 off and the worst 1.2."}, "notes": ["Charges from +1 to −1 were calculated, in a supercell of 50 atoms whose images lie 10.9 Å apart. There, at one mean-value k-point, away from Γ, VASP relaxed nine defect structures with PBEsol, and then, with r²SCAN, the best at each charge that the defect held. A relaxation stops, often at its first step in the second functional, once it is predicted to gain under 4 meV more in the first or 8 meV in the second, and that gain is counted. One that runs out of steps may have up to 50 meV left. The size correction (after Kumagai and Oba) uses a static permittivity of 24.", "Only the nearest neighbours are listed, so longer bonds may be left out.", "A shallow level's depth isn't the hybrid's own, since the model takes its mass and permittivity from the study in r²SCAN.", "The remaining notes are on the crystal's structure and ground state.", "The ground state's two gaps alone don't show whether spin–orbit coupling has inverted the bands.", "Without spin–orbit coupling, the gap in r²SCAN of a compound of Pb, Bi or Po can be far wider than the real one, as it is in PbTe and Bi₂Te₃.", "With spin–orbit coupling a gap in r²SCAN is usually too narrow, unless the bands are inverted, so it needn't be nearer the real one than the gap without."], "caution": "Some of these results are doubtful; see the notes after them.", "structure": {"cell": {"a": 4.885}, "sites": [["Ca", "3c", 0, 0.5, 0.5], ["Bi", "1a", 0, 0, 0], ["N", "1b", 0.5, 0.5, 0.5]], "relaxed_in": "r²SCAN", "starting_structure": "a measured one from the Crystallography Open Database"}, "values": {"host_band_gap_eV": 1.05, "stable_charges": [1, 0], "transition_levels": [{"charges": "+1/0", "above_valence_band_eV": 1.05, "below_conduction_band_eV": 0.0, "kind": "shallow donor"}]}, "ground_state": {"method": "r²SCAN", "program": "our DFT code", "energy_above_hull_meV_per_atom": 0, "magnetic_order": "none"}, "notes_on_the_results": {"notes": ["VASP then ran HSE06 on two of the defect's structures and on the perfect cell, with the atoms held. Those are the states that were stable in r²SCAN or might become so, and the hybrid hasn't tested any other charge. The valence-band top is the perfect cell's highest level, moved by r²SCAN's step from its k-point to the true top, and the gap of 1.1 eV is HSE06's by our DFT code. These values leave out spin–orbit coupling, which narrows the ground state's gap by 0.34 eV.", "As the Fermi level rises through the gap, the defect's charge goes from +1 to 0. (+1/0) is shallow: no deeper state of its electron was found, and a hydrogen-like model with a calculated band mass of 0.32 free-electron masses binds it by under 0.01 eV. No negative state was found to be stable in the gap.", "Counting from the valence-band top, the study from r²SCAN's energies, in the same gap, has (+1/0) shallow, under 0.01 eV from the conduction-band bottom by a hydrogen-like model.", "At a charge of +1, it has 12 Ca at 3.49 Å and 8 N at 4.21 Å, where Bi had 12 Ca at 3.45 Å and 8 N at 4.23 Å.", "In HSE06 some of the charge is in a band at a charge of 0, so that state is left out.", "At a charge of −1 the extra electrons spread widely from each of the search's usual starting structures that settled in PBEsol, whose conduction band lies too low. So three distorted starting structures were relaxed again at a k-point where that band lies 0.39 eV higher. None gave a settled structure with those electrons localised in the gap. A DX centre isn't ruled out.", "These further numbers aren't settled. A state at a charge of 0 isn't counted, since some of the charge is in a band. If it is counted, then by HSE06's own states, at +1 and 0, (+1/0) lies 0.32 eV inside the conduction band. The energy of so spread an electron depends on the cell. At its one k-point, the perfect crystal's lowest empty level lies 0.57 eV above the conduction-band bottom, and the electron gains up to 0.11 eV by exchange with itself."]}, "run_times": {"this_property": ["Our DFT code, HSE06 single point (5 atoms, 128 k-points): 8 s on 16 vCPUs (AMD EPYC).", "Our DFT code, r²SCAN single point with band energies (5 atoms, 256 k-points, bands at 4 k-points): 8 s on 4 vCPUs (Intel Xeon).", "Our DFT code, r²SCAN DFPT Γ-point phonons, permittivity and Born charges with their ground state (5 atoms, 500 k-points, 2,916-point k-mesh for the density and further k-points of its own for the field's response): 59 s on 4 vCPUs (AMD EPYC 9R45).", "pydefect, finite-size charge corrections, 9 runs: 2 to 3 s each on 4 vCPUs, summing to 20 s.", "Its runs, timed or not, include those on the perfect crystal, and the semilocal search for the defect's structures."]}}